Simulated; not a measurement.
{"defect": "C in place of O", "place": "1.4 Å from the electrode's outer plane at interface 1", "stack": "orthorhombic Hf₀.₅Zr₀.₅O₂ between TiN(111) electrodes with 5.6 more O per nm²", "series": ["C in place of O, in a stack of orthorhombic Hf₀.₅Zr₀.₅O₂ between TiN(111) electrodes with 5.6 more O per nm², by its depth", "Impurities in place of O at interface 1, in a stack of orthorhombic Hf₀.₅Zr₀.₅O₂ between TiN(111) electrodes with 5.6 more O per nm², by the element", "C in place of O at the interface, for orthorhombic Hf₀.₅Zr₀.₅O₂ between electrodes, by the electrode"], "model": "The clean cell has 374 atoms and an area of 160 Å², with sides of 15.2 and 10.5 Å. It repeats the electrode and the oxide with no vacuum, so it's a shorted capacitor with two interfaces, whose outer planes of metal are 18.1 Å apart. The electrode is 7 atomic planes of rock-salt TiN(111), ending in Ti. It's strained by +1.6% and +1.3% in the plane, to fit the oxide, which has r²SCAN's lattice. The oxide has 9 O atoms beyond its formula for each interface. Its interior is polarised across the layers, from interface 2 towards interface 1, and its planes of Hf and Zr alternate. From interface 1 to 2, its planes of 12 cations have 20, 24, 25, 24, 24, 24 and 21 O atoms before, between and after them. The oxide's first layer at interface 1 is polarised the other way, which makes a head-to-head wall about 5 Å in, with an extra O atom. The learned potential PET-MAD annealed its faces from 2200 K, with springs that kept the electrode whole and the layers from mixing. r²SCAN took the lowest of 3 such stacks, tried 14 local disturbances on it (none of the last round lowered it by over 0.06 eV), and relaxed its atoms and period. It is one model, and a real interface has many structures. The Zr atoms at the head-to-head wall can trap electrons, which then count in the charge state of a defect beside them.", "method": "Plane-wave PAW DFT, with waves that fade out about a cutoff of 510 eV and end at 561, a shifted 2×2×1 k-mesh and 0.2 eV of Gaussian smearing, extrapolated to none. The meta-GGA r²SCAN relaxed all the atoms. The screened hybrid HSE06, the meta-GGA LAK and the GGA PBEsol are single points on its structures. Each functional's last run had a search for lower electronic states, and a free spin unless a note says otherwise. A hybrid gives the oxide the widest gap of these, and is the least suited to the metal. The learned potential PET-MAD relaxed 11 starts at this site. r²SCAN relaxed 1 of the resulting forms. Before r²SCAN's lowest form was chosen, another learned potential relaxed 64 distortions of the best so far, which gave no new form to try. The lattice is the clean stack's. Every formation energy includes r²SCAN's step to a 4×4×1 mesh, which is −0.01 eV. The oxide's band edges are its bulk's in the same functional, lined up by the potential at its inner atoms. The cell is neutral, so any charge on the defect comes from the electrodes, whose Fermi level sets it. Every value is for this cell's 6.3 × 10¹³ defects per cm², with no correction to a lone defect. Inside the oxide that density favours smaller charges, lowers a positive defect's levels and raises a negative one's. No value has vibrations or temperature.", "known_errors": "Against 10 measured barriers for electrons, in stacks with stoichiometric interfaces, HSE06 was 1.34 eV off on average (42% of their size), mostly too low. That failed our check, as it did no better between like cases than predicting no change. Against 8 measured barriers for electrons, in stacks with oxidised interfaces, HSE06 was 0.80 eV off on average (25% of their size), mostly too low. That failed our check, as it did no better between like cases than predicting no change. A defect's shift of the barrier had the measured sign in 9 of 9 cases in HSE06, as a median over sites, though 7 of those medians were under 0.1 eV. No formation energy or size of a shift was checked. Where this model's barriers differ from a real gate's, a defect inside the oxide can take another charge there, and its energy differs by about its charge times that. In r²SCAN, doubling the cell's area (at one k-point) lowered the formation energies of charged defects inside the oxide by 0.07 to 0.21 eV in HfO₂ (four cases, averaging 3.5% of their mean size) and by 0.4 to 0.5 eV in SiO₂ (three, 23%). It moved two in amorphous Al₂O₃ by −0.1 and +0.7 eV, the second of which had rebuilt the small cell's glass, and two at an interface by up to 0.06 eV. A harder search, from other random starts, agreed within 0.02 eV in 22 of 23 sampled cases, and lowered one O vacancy in a glass by 1.4 eV (23%). Both used only PET-MAD. Further starts from another learned potential lowered 5 of 50 cases by over 0.1 eV, by a median of 0.4 eV (19%) and up to 4.8, and the method says whether this case had those. No search annealed, so a lower form can still be missed, above all in a glass.", "notes": ["In LAK, r²SCAN and PBEsol the oxide's inner atoms hold a little charge at the Fermi level, in the tails of the electrode's states or in states of their own.", "The clean oxide has filled states of its own in its gap, 1.1 eV under the Fermi level in r²SCAN.", "With a free spin HSE06 makes a false magnet of this electrode (0.19 μB on its average atom), so its values here have no spin."], "conventions": "A formation energy exchanges atoms with graphite and O₂ molecules. A solid element has its r²SCAN structure and no spin. Edges and peaks count from the Fermi level, and the near atoms' places from the defect, with z rising through the oxide from interface 1 to 2. The barrier runs from the Fermi level to the oxide's conduction edge. The bands' shift fades towards a far electrode because the two are shorted. The barrier's shift follows that of the bands back to the nearer interface, and a positive one raises the electrode's effective work function. A peak is one in the density of Kohn–Sham states on the oxide's atoms near the defect, between −5 and +2.8 eV, and isn't a charge transition level. An orbital of both spins that lay wholly on those atoms would count as two states.", "the_site_in_the_clean_stack_in_r²SCAN": [{"atom": "O146", "bonds_angstrom": ["Hf 2.10", "Ti 2.16", "Ti 2.31", "Hf 2.35", "Ti 2.39"], "bader_charge": -1.44}], "formation_energy_eV": {"HSE06": 3.27, "LAK": 3.52, "r²SCAN": 3.55, "PBEsol": 3.69}, "electron_barrier_of_the_clean_interface_eV": {"HSE06": 0.32, "LAK": 0.12, "r²SCAN": 0.15, "PBEsol": 0.09}, "shift_of_that_barrier_eV": {"HSE06": 0.2, "LAK": 0.15, "r²SCAN": 0.15, "PBEsol": 0.11}, "agreement_of_the_functionals": {"formation_energy": "the same sign in all, with a spread of 0.42 eV, or 12% of its mean size", "shift_of_the_barrier": "the same sign in all, with a spread of 0.09 eV, or 59% of its mean size"}, "relaxed_structure": {"r²SCAN": {"bonds_angstrom": {"C375": {"Ti127": 2.08, "Hf159": 2.12, "Ti131": 2.21, "Ti128": 2.21, "Hf157": 2.24}}, "largest_move_of_a_host_atom_angstrom": {"within 5 Å": 0.14, "beyond": 0.07}, "near_atoms_angstrom": {"C375": [0.0, 0.0, 0.0], "Ti127": [-1.35, -0.71, -1.42], "Hf159": [1.3, 0.89, 1.41], "Ti131": [1.59, -0.77, -1.32], "Ti128": [0.11, 1.76, -1.32], "Hf157": [-1.12, -1.28, 1.46], "O361": [-1.42, -2.48, -0.22], "O182": [-0.03, 0.02, 2.89], "O145": [-2.99, 0.19, -0.2], "N106": [0.14, -1.67, -2.51], "N107": [-1.38, 1.01, -2.54], "O360": [3.11, -0.06, 0.0], "N111": [1.66, 0.95, -2.46], "O359": [-1.41, 2.86, -0.22], "O357": [1.87, 2.61, 0.04], "O148": [1.84, -2.7, 0.04], "O181": [0.07, 2.49, 2.29]}}}, "electrons": {"HSE06": {"oxide_edges_nearest_the_defect_in_the_clean_stack_eV": {"valence": -5.24, "conduction": 0.32}, "those_edges_as_the_layer_of_defects_shifts_them_eV": {"valence": -5.12, "conduction": 0.45}, "peaks_that_it_adds_in_that_gap": [{"eV": -3.53, "state": "filled", "states_on_the_near_atoms": 2.3, "mostly_on": ["C375"]}], "bader_electrons_gained_by_the_electrode": -0.68, "bader_charges": {"C375": -2.05, "Ti127": 1.8, "Hf159": 2.56, "Ti131": 1.8, "Ti128": 1.78, "Hf157": 2.51}, "their_changes_from_the_clean_stack": {"Ti127": 0.0, "Hf159": -0.17, "Ti131": 0.03, "Ti128": 0.03, "Hf157": -0.06}, "shift_of_the_oxide's_bands_eV_by_distance_from_that_interface": {"4 Å": 0.13, "7 Å": 0.14, "9 Å": 0.11, "12 Å": 0.08, "15 Å": 0.05}}, "LAK": {"oxide_edges_nearest_the_defect_in_the_clean_stack_eV": {"valence": -4.46, "conduction": 0.12}, "those_edges_as_the_layer_of_defects_shifts_them_eV": {"valence": -4.36, "conduction": 0.22}, "peaks_that_it_adds_in_that_gap": [{"eV": -3.61, "state": "filled", "states_on_the_near_atoms": 1.4, "mostly_on": ["C375", "Hf157"]}, {"eV": -3.06, "state": "filled", "states_on_the_near_atoms": 2.3, "mostly_on": ["C375"]}], "bader_electrons_gained_by_the_electrode": -0.7, "bader_charges": {"C375": -2.13, "Ti127": 1.83, "Hf159": 2.58, "Ti131": 1.83, "Ti128": 1.81, "Hf157": 2.53}, "their_changes_from_the_clean_stack": {"Ti127": 0.01, "Hf159": -0.15, "Ti131": 0.03, "Ti128": 0.04, "Hf157": -0.05}, "spin_on_the_near_atoms_muB": 0.0, "shift_of_the_oxide's_bands_eV_by_distance_from_that_interface": {"4 Å": 0.1, "7 Å": 0.1, "9 Å": 0.09, "12 Å": 0.06, "15 Å": 0.03}}, "r²SCAN": {"oxide_edges_nearest_the_defect_in_the_clean_stack_eV": {"valence": -4.3, "conduction": 0.15}, "those_edges_as_the_layer_of_defects_shifts_them_eV": {"valence": -4.21, "conduction": 0.24}, "peaks_that_it_adds_in_that_gap": [{"eV": -3.46, "state": "filled", "states_on_the_near_atoms": 1.4, "mostly_on": ["C375", "Hf157"]}, {"eV": -2.93, "state": "filled", "states_on_the_near_atoms": 2.3, "mostly_on": ["C375"]}], "bader_electrons_gained_by_the_electrode": -0.62, "bader_charges": {"C375": -2.01, "Ti127": 1.77, "Hf159": 2.52, "Ti131": 1.77, "Ti128": 1.75, "Hf157": 2.46}, "their_changes_from_the_clean_stack": {"Ti127": 0.0, "Hf159": -0.16, "Ti131": 0.02, "Ti128": 0.03, "Hf157": -0.06}, "spin_on_the_near_atoms_muB": 0.0, "shift_of_the_oxide's_bands_eV_by_distance_from_that_interface": {"4 Å": 0.1, "7 Å": 0.1, "9 Å": 0.08, "12 Å": 0.06, "15 Å": 0.03}}, "PBEsol": {"oxide_edges_nearest_the_defect_in_the_clean_stack_eV": {"valence": -3.78, "conduction": 0.09}, "those_edges_as_the_layer_of_defects_shifts_them_eV": {"valence": -3.71, "conduction": 0.16}, "peaks_that_it_adds_in_that_gap": [{"eV": -2.7, "state": "filled", "states_on_the_near_atoms": 2.5, "mostly_on": ["C375"]}], "bader_electrons_gained_by_the_electrode": -0.55, "bader_charges": {"C375": -1.87, "Ti127": 1.67, "Hf159": 2.4, "Ti131": 1.67, "Ti128": 1.65, "Hf157": 2.34}, "their_changes_from_the_clean_stack": {"Ti127": -0.01, "Hf159": -0.16, "Ti131": 0.01, "Ti128": 0.02, "Hf157": -0.07}, "spin_on_the_near_atoms_muB": 0.0, "shift_of_the_oxide's_bands_eV_by_distance_from_that_interface": {"4 Å": 0.07, "7 Å": 0.07, "9 Å": 0.06, "12 Å": 0.04, "15 Å": 0.03}}}, "run_times": ["search of the defect's forms with the learned potential PET-MAD (374 atoms): 287 s on 16 vCPUs (AMD EPYC).", "relaxation with r²SCAN, 2 runs (374 atoms): 123 to 508 s each on 32 vCPUs (AMD EPYC).", "single point with r²SCAN, 4 runs (374 atoms): 703 to 1,326 s each on 32 vCPUs (AMD EPYC, Intel Xeon).", "relaxations with a learned potential, and not DFT (374 atoms): 13 s on one shared H100.", "single point with HSE06, 3 runs (374 atoms): 134 to 2,319 s each on one H200.", "single point with LAK, 2 runs (374 atoms): 1,137 to 2,044 s each on 32 vCPUs (AMD EPYC, Intel Xeon).", "single point with PBEsol, 2 runs (374 atoms): 508 to 999 s each on 32 vCPUs (AMD EPYC)."]}